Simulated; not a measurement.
{"formula": "Sr2YPdO6", "space_group": "P2_1/c", "property": "band gap", "method": {"name": "HSE06, without phonons or spin–orbit coupling", "program": "dft", "known_error": "In our one test on a magnet of a 4d or 5d metal HSE06's gap was about 2 eV wider than the measured one, and in 44 magnetic insulators of 3d metals it missed by 0.7 eV on average."}, "notes": ["The least direct gap is taken within one spin.", "Coordinates of k are in the reciprocal axes of the conventional cell.", "The remaining notes are on the crystal's structure and ground state.", "Without a U, r²SCAN can turn an insulating oxide or halide with moments into a metal.", "r²SCAN can give a metal moments that are too large, or that the real one lacks, and can choose the wrong order."], "caution": "Some of these results are doubtful; see the notes after them.", "structure": {"cell": {"a": 5.773, "b": 5.802, "c": 9.964, "beta": 124.94}, "sites": [["Sr", "4e", 0.2588, 0.0345, 0.751], ["Y", "2a", 0, 0, 0], ["Pd", "2d", 0.5, 0, 0.5], ["O", "4e", 0.1941, 0.0158, 0.2647], ["O", "4e", 0.2668, 0.7018, 0.0373], ["O", "4e", 0.3399, 0.2278, 0.0381]], "relaxed_in": "r²SCAN", "starting_structure": "a calculated one from the Alexandria database"}, "values": {"band_gap_eV": 0.57, "gap_type": "indirect", "valence_top_at": "zone-boundary point k = (0.5, 0.5, −0.5)", "conduction_bottom_at": "Γ", "least_direct_gap_eV": 0.71, "least_direct_gap_at": "Γ", "sizes_of_the_largest_moments_within_atomic_spheres_μB": {"Pd": 0.37, "O": 0.11}}, "ground_state": {"method": "r²SCAN", "program": "dft", "energy_above_hull_meV_per_atom": 56, "band_gap_eV": 0.0, "magnetic_order": "ferromagnetic"}, "notes_on_the_results": {"notes": ["Both edges belong to the minority spin.", "HSE06 can hold up moments and open a false gap in a compound of a 4d or 5d metal that is really a metal, as many ruthenates and molybdates are.", "The structure was relaxed as a metal's, since r²SCAN leaves it no gap."]}, "run_times": {"this_property": ["HSE06 single point with band energies, 2 runs (20 atoms, 60 k-points, spin-polarised): 2.2 min (bands at 5 k-points) and 2.8 min (bands at 14 k-points) on 16 vCPUs (AMD EPYC).", "PBEsol+U single point (20 atoms, 8 k-points, spin-polarised): 13 s on 4 vCPUs (AMD EPYC).", "HSE06 single point (20 atoms, 60 k-points, spin-polarised): 6.6 min on 16 vCPUs (AMD EPYC).", "Together these used 3.1 vCPU-hours."]}}